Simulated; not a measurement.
{"conductor": "Mo (bcc)", "grain_boundary": "asymmetric 35.4° boundary (1 -4 1)/(-11 -4 5) (Σ27)", "guest": "C", "series": ["One C atom in each repeat of the asymmetric 35.4° boundary (1 -4 1)/(-11 -4 5) (Σ27) of Mo (bcc)"], "method_of_the_energies": "Plane-wave PAW DFT in our DFT code, at 0 K, without vibrations or spin–orbit coupling. The periodic cell has 250 atoms, and two boundaries about 16 Å apart, which an inversion makes alike. r²SCAN relaxed its atoms (to 0.015 eV/Å, on a coarser mesh, and without the program's test for saddles) and its third vector. The energies are single points on a mesh of 16 k-points in the whole zone, in a single layer along the normal, with a Gaussian smearing of 0.15 eV extrapolated to none, and with the search for lower electronic states on. Those in PBEsol and RPBE are on r²SCAN's structures, scaled evenly to each method's own bulk volume. The plane waves fade out smoothly around 540 eV in r²SCAN, 510 eV in PBEsol and 510 eV in RPBE. The segregation energy is the cost of moving the guest to the boundary from the perfect crystal, so a negative one favours the boundary. In the perfect crystal the guest has the lowest of 2 forms that r²SCAN relaxed, in holes that a learned potential proposed or in an atom's place. That cell is fixed, and has 144 sites and 64 k-points. Any of the host's atoms that are gained or lost count at the bulk's energy. The clean boundary has the same cutoffs and k-points.", "method_of_the_resistance": "Landauer transmission at zero bias between two semi-infinite perfect crystals, from plane-wave PAW DFT in our DFT code, in r²SCAN, PBEsol and LAK (the meta-GGA of Lebeda, Aschebrock and Kümmel), all on one structure. The junction's potential comes from a slab of 367 atoms, with about 15 Å or more of each crystal, k-points that span 38 Å or more, a Gaussian smearing of 0.1 eV and no search for lower electronic states. Each crystal's potential comes from a bulk run of its own. The plane waves fade out smoothly around 540 eV in r²SCAN, 510 eV in PBEsol and 570 eV in LAK. The conductance per area, G, is averaged over the electrons' energies at 300 K, with the atoms at rest, and is summed over 42 inequivalent k-points in r²SCAN, on a fixed mesh of 10×8. With G₁ and G₂ the perfect crystals' ballistic conductances, the specific resistance is 1/G − (1/G₁ + 1/G₂)/2, a formula that takes the arriving electrons' directions to be randomised. 1 fΩ m² is 10⁻¹⁵ Ω m². The junction is one boundary of the periodic cell, cut midway to the next on each side, and not relaxed again. The program's second, refined self-consistent run was left out.", "structure_found_by": "The clean boundary is the lowest that r²SCAN relaxed after a search on learned potentials. The learned potential PET-MAD relaxed one C atom in each of 211 of the boundary's holes, which gave 67 unlike sites that lie within 4 Å of its plane and beside a disturbed atom. This series takes that potential's three lowest, and others spread evenly over its ranks. This one was number 2 from the lowest, and r²SCAN relaxed it, with no annealing. The guests repeat with the cell.", "tests": "For three lone O and C atoms at such boundaries in Ru and Cu, finer meshes at the boundary changed the segregation energy by at most 0.025 eV (2.5%). A finer sum over k-points, with 15 Å of each crystal in place of 11, changed the added resistance by at most 3% of itself. Thicker grains weren't tested with a guest. Without one, grains about 1.7 times as thick changed the resistance by 7% in MoSi2, by 4% in Cu and by under 2% in seven other conductors. On 15 ordered grain boundaries in 11 conductors, 25 Å of each crystal in the slab changed the resistance by at most 0.5%. As a second code, SIESTA with TBtrans repeated 21 of our smaller general boundaries and faults in PBEsol, on the same structures and by the same formula. Of those, 9 had guests, and all were drawn at random. Our DFT code's whole resistance differed from SIESTA's by a median 0.9%, and by at most 19%.", "lab_check": "We found no usable measurement of what a known amount of an impurity adds to a boundary's resistance. On elemental metals' clean boundaries this method missed its lab check, as in earlier studies, since real polycrystals resisted up to several times as much. These energies haven't been compared with measurements.", "geometry": {"chosen": "At random, from the boundaries with unlike planes on the two sides that fit a small periodic cell, are turned by over 15° and lie over 10° from a symmetric one, leaving out those near Σ3 to Σ11. It stands for a general boundary, but isn't a draw from a real film's.", "lower grain": {"plane": "(1 -4 1)", "along_x": "[-1 -1 -3]"}, "upper grain": {"plane": "(-11 -4 5)", "along_x": "[-1 -1 -3]"}, "disorientation_deg": 35.4, "that_smallest_equivalent_rotation's_axis_from_the_boundary's_normal_deg": 18, "sigma": 27, "largest_strain_of_either_grain_in_the_plane_percent": 0.0, "r²SCAN_lattice_constants_A": [3.151, 3.151, 3.151]}, "doubts": ["Some of these results are doubtful; see the notes after them."], "guests_per_nm2": 0.79, "segregation_energy_eV": {"r²SCAN": -2.56, "PBEsol": -2.63, "RPBE": -2.37}, "resistance": {"r²SCAN": {"specific_resistance_fOhm_m2": 1.01, "conductance_per_fOhm_m2": 0.5474, "perfect_crystal's_ballistic_conductance_per_fOhm_m2": {"lower grain": 1.23, "upper grain": 1.21}, "percent_of_channels_reflected": {"lower grain": 55.4, "upper grain": 54.8}, "percent_that_must_reflect_for_want_of_a_channel_at_the_same_wavevector_of_this_cell": {"lower grain": 3.0, "upper grain": 2.0}, "change_in_the_resistance_on_every_other_k_point_percent": -0.9}, "PBEsol": {"specific_resistance_fOhm_m2": 0.964, "conductance_per_fOhm_m2": 0.569, "perfect_crystal's_ballistic_conductance_per_fOhm_m2": {"lower grain": 1.27, "upper grain": 1.25}, "percent_of_channels_reflected": {"lower grain": 55.2, "upper grain": 54.5}, "percent_that_must_reflect_for_want_of_a_channel_at_the_same_wavevector_of_this_cell": {"lower grain": 3.0, "upper grain": 2.0}, "change_in_the_resistance_on_every_other_k_point_percent": -0.2}, "LAK": {"specific_resistance_fOhm_m2": 1.07, "conductance_per_fOhm_m2": 0.5217, "perfect_crystal's_ballistic_conductance_per_fOhm_m2": {"lower grain": 1.19, "upper grain": 1.16}, "percent_of_channels_reflected": {"lower grain": 56.0, "upper grain": 55.2}, "percent_that_must_reflect_for_want_of_a_channel_at_the_same_wavevector_of_this_cell": {"lower grain": 4.0, "upper grain": 2.0}, "change_in_the_resistance_on_every_other_k_point_percent": -1.6}}, "its_range_across_methods_as_percent_of_their_mean": 10.1, "resistivity_that_one_such_boundary_across_a_line_every_10_nm_would_add_uOhm_cm": {"r²SCAN": 10.1, "PBEsol": 9.64, "LAK": 10.7}, "the_clean_boundary": {"r²SCAN_energy_J_m2": 2.17, "specific_resistance_fOhm_m2": {"r²SCAN": 0.944, "PBEsol": 0.908, "LAK": 0.996}}, "added_resistance": {"fOhm_m2": {"r²SCAN": 0.062, "PBEsol": 0.055, "LAK": 0.07}, "as_percent_of_the_clean": {"r²SCAN": 6.6, "PBEsol": 6.1, "LAK": 7.0}, "agreement": "Every method has the resistance rise.", "fOhm_m2_on_every_other_k_point": {"r²SCAN": 0.054, "PBEsol": 0.052, "LAK": 0.059}}, "the_boundary": {"about": "In r²SCAN, against the perfect crystal with as many atoms. An atom is disturbed if its dozen or so nearest neighbours lie, as a root mean square, over 0.27 Å from their places on either side. Those counts, the distances and the holes are of the host's atoms alone. A guest's neighbours reach to 1.25 times its shortest bond to another element, allowing for the atoms' sizes.", "guests": [{"height_over_the_boundary's_plane_A": -1.3, "neighbours_A": [["Mo", 2.1], ["Mo", 2.24], ["Mo", 2.26], ["Mo", 2.27], ["Mo", 2.3], ["Mo", 2.31], ["Mo", 2.32]], "Voronoi_volume_A3": 10.6, "Bader_charge_e": -1.51}], "the_guest_in_the_bulk": {"sort": "an added atom", "neighbours_A": [["Mo", 1.95], ["Mo", 1.95], ["Mo", 2.18], ["Mo", 2.18], ["Mo", 2.18], ["Mo", 2.18]], "Voronoi_volume_A3": 9.2, "Bader_charge_e": -1.56}, "farthest_that_a_host_atom_moved_A": 1.41, "with_the_guests": {"repeat's_area_A2": 126.3, "excess_volume_A3_per_A2": 0.24, "disturbed_atoms_per_nm2": 33.2, "thickness_of_their_layer_A": 6.2, "change_in_pairs_within_3.8_A_per_nm2": {"Mo–Mo": -7.1}, "shortest_distances_A": {"Mo–Mo": {"here": 2.4, "in_the_bulk": 2.73}}, "roomiest_hole's_distance_to_its_atoms_A": {"here": 2.26, "in_the_bulk": 1.76}}, "clean": {"repeat's_area_A2": 126.3, "excess_volume_A3_per_A2": 0.23, "disturbed_atoms_per_nm2": 28.5, "thickness_of_their_layer_A": 4.8, "change_in_pairs_within_3.8_A_per_nm2": {"Mo–Mo": -9.5}, "shortest_distances_A": {"Mo–Mo": {"here": 2.41, "in_the_bulk": 2.73}}, "roomiest_hole's_distance_to_its_atoms_A": {"here": 2.3, "in_the_bulk": 1.76}}}, "structure": {"repeat_in_the_plane_A": [[10.4499, 0.0, 0.0], [0.475, 12.0915, 0.0]], "lower_crystal": {"fills_the_heights_below_A": 0.0, "vectors_A": [[-1.9, -4.0305, 0.0], [5.225, 0.0, 0.0], [-2.85, -1.1196, 0.7426]], "atoms_A": [["Mo", 7.837, 8.621, -0.371]]}, "atoms_between_A": [["Mo", 8.317, 3.48, 0.306], ["Mo", 3.088, 3.474, 0.305], ["Mo", 6.887, 11.53, 0.385], ["Mo", 1.666, 11.529, 0.391], ["Mo", 4.983, 7.499, 0.408], ["Mo", 10.211, 7.494, 0.425], ["Mo", 5.468, 2.356, 1.064], ["Mo", 0.247, 2.348, 1.065], ["Mo", 2.132, 6.387, 1.131], ["Mo", 7.371, 6.39, 1.153], ["Mo", 9.263, 10.393, 1.175], ["Mo", 4.037, 10.397, 1.182], ["Mo", 7.836, 1.223, 1.797], ["Mo", 2.61, 1.225, 1.812], ["Mo", 4.501, 5.276, 1.812], ["Mo", 9.725, 5.277, 1.842], ["Mo", 6.4, 9.293, 1.922], ["Mo", 1.177, 9.278, 1.93], ["Mo", 1.66, 4.152, 2.509], ["Mo", 6.881, 4.159, 2.51], ["Mo", 4.986, 0.108, 2.593], ["Mo", 10.214, 0.098, 2.599], ["Mo", 8.772, 8.168, 2.678], ["Mo", 3.538, 8.168, 2.682], ["Mo", 9.29, 3.018, 3.21], ["Mo", 4.04, 3.033, 3.229], ["Mo", 5.88, 7.092, 3.33], ["Mo", 7.827, 11.078, 3.373], ["Mo", 2.61, 11.07, 3.386], ["Mo", 0.663, 7.042, 3.403], ["Mo", 6.442, 1.9, 3.995], ["Mo", 1.245, 1.9, 4.028], ["Mo", 3.053, 5.987, 4.106], ["Mo", 10.223, 9.933, 4.175], ["Mo", 4.978, 9.924, 4.198], ["Mo", 8.214, 6.037, 4.263], ["Mo", 5.403, 4.91, 4.714], ["Mo", 10.612, 4.81, 4.731], ["Mo", 8.798, 0.793, 4.752], ["Mo", 3.58, 0.797, 4.768], ["Mo", 7.283, 8.777, 4.95], ["Mo", 2.087, 8.748, 4.957], ["Mo", 7.936, 3.716, 5.252], ["Mo", 2.679, 3.835, 5.345], ["C", 6.494, 6.765, 5.528], ["Mo", 6.43, 11.804, 5.546], ["Mo", 1.224, 11.778, 5.548], ["Mo", 9.792, 7.699, 5.756], ["Mo", 4.59, 7.569, 5.906], ["Mo", 5.151, 2.636, 6.086], ["Mo", 10.39, 2.574, 6.124], ["Mo", 8.674, 10.457, 6.266], ["Mo", 3.47, 10.413, 6.284], ["Mo", 1.35, 6.178, 6.413], ["Mo", 6.572, 5.07, 7.035], ["Mo", 2.498, 2.253, 7.14], ["Mo", 7.723, 2.273, 7.181], ["Mo", 0.757, 9.856, 7.392], ["Mo", 5.999, 9.894, 7.415], ["Mo", 7.462, 7.59, 7.472], ["Mo", 9.216, 5.237, 7.5], ["Mo", 9.427, 0.222, 7.517], ["Mo", 4.195, 0.245, 7.528], ["Mo", 3.679, 5.138, 7.697], ["Mo", 2.461, 7.81, 7.811], ["Mo", 10.299, 3.008, 8.509], ["Mo", 5.077, 2.997, 8.527], ["Mo", 6.516, 0.576, 8.586], ["Mo", 1.278, 0.576, 8.587], ["Mo", 9.868, 8.045, 8.786], ["Mo", 8.413, 10.361, 8.862], ["Mo", 3.202, 10.449, 8.912], ["Mo", 4.706, 8.122, 8.922], ["Mo", 0.918, 5.782, 9.18], ["Mo", 6.032, 5.841, 9.344], ["Mo", 2.255, 3.491, 9.548], ["Mo", 7.479, 3.515, 9.555], ["Mo", 8.866, 1.159, 9.881], ["Mo", 3.645, 1.17, 9.899], ["Mo", 10.79, 10.899, 10.041], ["Mo", 5.587, 10.916, 10.064], ["Mo", 7.014, 8.606, 10.215], ["Mo", 1.766, 8.628, 10.24], ["Mo", 8.456, 6.331, 10.379], ["Mo", 3.211, 6.334, 10.438], ["Mo", 9.835, 4.052, 10.768], ["Mo", 4.601, 4.046, 10.805], ["Mo", 0.806, 1.67, 11.069], ["Mo", 6.04, 1.675, 11.078], ["Mo", 7.94, 11.442, 11.294], ["Mo", 2.71, 11.452, 11.307], ["Mo", 9.378, 9.115, 11.476], ["Mo", 4.162, 9.138, 11.509], ["Mo", 0.347, 6.852, 11.675], ["Mo", 5.578, 6.865, 11.724], ["Mo", 1.763, 4.541, 11.987], ["Mo", 6.993, 4.544, 12.002], ["Mo", 8.413, 2.226, 12.274], ["Mo", 3.183, 2.223, 12.282], ["Mo", 10.313, 11.964, 12.523], ["Mo", 5.094, 11.97, 12.538], ["Mo", 1.296, 9.658, 12.747], ["Mo", 6.535, 9.666, 12.757], ["Mo", 7.951, 7.361, 12.955], ["Mo", 2.714, 7.36, 12.961], ["Mo", 9.365, 5.074, 13.207], ["Mo", 4.138, 5.074, 13.234], ["Mo", 0.33, 2.745, 13.49], ["Mo", 5.561, 2.747, 13.496], ["Mo", 1.767, 0.417, 13.756], ["Mo", 6.996, 0.416, 13.756], ["Mo", 8.896, 10.179, 13.984], ["Mo", 3.674, 10.182, 13.994], ["Mo", 10.317, 7.881, 14.214], ["Mo", 5.102, 7.883, 14.23], ["Mo", 1.287, 5.588, 14.453], ["Mo", 6.517, 5.585, 14.467], ["Mo", 2.711, 3.273, 14.719], ["Mo", 7.938, 3.272, 14.721], ["Mo", 9.366, 0.941, 14.975], ["Mo", 4.144, 0.943, 14.982], ["Mo", 0.822, 10.707, 15.226], ["Mo", 6.053, 10.71, 15.241], ["Mo", 2.248, 8.402, 15.476], ["Mo", 7.473, 8.401, 15.48]], "upper_crystal": {"fills_the_heights_above_A": 15.593, "vectors_A": [[-5.225, 0.0, 0.0], [-0.475, -12.0915, 0.0], [1.425, -2.3138, 0.2475]], "atoms_A": [["Mo", 7.469, 8.41, 15.469]]}}, "notes_on_the_results": {"doubts": ["The host has changed its form, which the added resistance includes. With the guests taken out again, r²SCAN relaxes it to 0.19 eV a repeat above the clean form, where it has 0.979 fΩ m² against the clean form's 0.944."]}, "run_times": ["relaxations of the guest in the boundary's holes, on the learned potential PET-MAD (250 atoms): 528 s on 32 vCPUs (AMD EPYC).", "r²SCAN relaxation of the boundary with its guest, in our DFT code (250 atoms): 26 s on one H200.", "r²SCAN single points of the grains' perfect crystals, in our DFT code, 2 runs (1 atoms): 8 to 16 s each on one H200.", "r²SCAN relaxation of the clean boundary, in our DFT code (248 atoms): 13 s on one H200.", "relaxations of the guest in the perfect crystal's holes, on the learned potential PET-MAD (145 atoms): 44 s on 32 vCPUs (AMD EPYC).", "r²SCAN relaxation of the guest in the perfect crystal, in our DFT code, 2 runs (144 to 145 atoms): 14 to 24 s each on one H200.", "r²SCAN single point of the perfect supercell, in our DFT code, 2 runs (144 atoms): 8 to 79 s each on one H200.", "r²SCAN single point of the guest in the perfect crystal, in our DFT code (145 atoms): 89 s on one H200.", "PBEsol relaxation of the bulk, in our DFT code (1 atoms): 7 s on 16 vCPUs (AMD EPYC).", "PBEsol single point of the guest in the perfect crystal, in our DFT code (145 atoms): 55 s on one H200.", "PBEsol single point of the perfect supercell, in our DFT code (144 atoms): 38 s on one H200.", "RPBE relaxation of the bulk, in our DFT code (1 atoms): 9 s on 16 vCPUs (AMD EPYC).", "RPBE single point of the guest in the perfect crystal, in our DFT code (145 atoms): 60 s on one H100.", "RPBE single point of the perfect supercell, in our DFT code (144 atoms): 38 s on one H200.", "r²SCAN single point of the bicrystal with its guests, in our DFT code (250 atoms): 190 s on one H200.", "PBEsol single point of the bicrystal with its guests, in our DFT code (250 atoms): 94 s on one H200.", "PBEsol single points of the grains' perfect crystals, in our DFT code (1 atoms): 12 s on one H200.", "RPBE single point of the bicrystal with its guests, in our DFT code (250 atoms): 100 s on one H200.", "RPBE single points of the grains' perfect crystals, in our DFT code (1 atoms): 26 s on one H200.", "r²SCAN single point of the bicrystal, in our DFT code (248 atoms): 186 s on one H200.", "PBEsol single point of the bicrystal, in our DFT code (248 atoms): 91 s on one H200.", "RPBE single point of the bicrystal, in our DFT code (248 atoms): 102 s on one H200.", "r²SCAN transmission in our DFT code, 3 runs (366 to 367 atoms): 341 to 351 s each on one H200.", "PBEsol transmission in our DFT code, 2 runs (366 to 367 atoms): 322 to 330 s each on one H200.", "LAK transmission in our DFT code, 2 runs (366 to 367 atoms): 388 to 398 s each on one H200.", "r²SCAN relaxation of the boundary with its guests taken out again, in our DFT code (248 atoms): 42 s on one H100."]}